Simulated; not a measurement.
{"formula": "RbRa2Fe2F9", "space_group": "P1", "property": "refractive index and optical absorption", "method": {"name": "r²SCAN+U by independent particles, moved to HSE06's gap, without excitons, local fields, phonons or spin–orbit coupling", "program": "dft", "known_error": "We have no test on magnets, and in our tests on 54 other crystals with direct gaps over 1.2 eV, it missed the refractive index measured below the gap by 3% on average."}, "notes": ["In a magnet one shift for all transitions is crude, and those within an ion's own shell, which colour many such crystals, are missing.", "The onsets share the error of HSE06's gap. In our tests on 44 magnetic insulators of 3d metals, HSE06 missed the measured gap, mostly an edge of absorption, by 0.7 eV on average, and was usually too wide.", "The remaining notes are on the crystal's structure and ground state.", "Nearly all the compounds of Ra from which the hull is built are copies of like elements' compounds, so a missing competing phase is likelier than usual.", "In our tests on five chlorides and bromides, the gap in r²SCAN with a U was up to 1.5 eV too narrow. We have tested no fluoride, whose gap may be several eV too narrow.", "r²SCAN+U can choose the wrong magnetic order, or give one to a crystal that really has none.", "With a U, an order of the d orbitals can distort a crystal far more than it really does."], "structure": {"cell": {"a": 5.922, "b": 5.986, "c": 7.873, "alpha": 90.47, "beta": 112.05, "gamma": 119.06}, "sites": [["Rb", "1a", 0, 0, 0], ["Ra", "1a", 0.425, 0.2154, 0.6424], ["Ra", "1a", 0.8406, 0.4212, 0.2643], ["Fe", "1a", 0.2156, 0.6122, 0.8264], ["Fe", "1a", 0.6412, 0.822, 0.4649], ["F", "1a", 0.3846, 0.9389, 0.3226], ["F", "1a", 0.3858, 0.4315, 0.3284], ["F", "1a", 0.3872, 0.7019, 0.6297], ["F", "1a", 0.485, 0.4841, 0.9577], ["F", "1a", 0.4868, 0.0011, 0.9564], ["F", "1a", 0.898, 0.9368, 0.3276], ["F", "1a", 0.9157, 0.725, 0.6454], ["F", "1a", 0.924, 0.2265, 0.6293], ["F", "1a", 0.9686, 0.4786, 0.957]], "relaxed_in": "r²SCAN+U (U = 2.5 eV on Fe)", "starting_structure": "a guess, made by putting other elements into another crystal's structure, with its cell estimated from like compounds, by learned potentials and a fit to DFT's volumes"}, "values": {"refractive_index_at_long_wavelengths": 1.59, "electronic_permittivity": 2.51, "refractive_index_at_589_nm": 1.6, "birefringence_at_long_wavelengths": 0.006, "birefringence_at_589_nm": 0.006, "abbe_number": 74, "onset_of_direct_absorption_at_1_per_μm_eV": 6.02, "onset_above_band_gap_eV": 2.06, "onset_of_direct_absorption_at_10_per_μm_eV": 7.87, "direct_absorption_at_589_nm_per_μm": 0, "efficiency_of_an_ideal_solar_cell_0.5_μm_thick_by_direct_absorption_percent": 0.0}, "ground_state": {"method": "r²SCAN+U", "program": "dft", "energy_above_hull_meV_per_atom": 6, "magnetic_order": "ferrimagnetic"}, "notes_on_the_results": {"notes": ["Every transition is moved up by 0.55 eV, which makes the least direct gap 4.00 eV, as in HSE06. The band gap in HSE06 is 3.96 eV, and without phonons nothing is absorbed between the two.", "The transition across r²SCAN+U's least direct gap, at Γ, is forbidden or nearly so: its Kane energy 2|p|²/m is under 0.01 eV. No transition at that point up to 3.0 eV higher has a mean Kane energy of 1 eV.", "Direct absorption that is under 1 per μm, but can still matter in a thick piece, begins at the least direct gap of 4.00 eV.", "Some polarisation reaches 1 per μm at 5.90 eV, and at 6.27 eV all of them do, a spread of 0.38 eV. The first polarisation lies at 32° from b and the last at 19° from b, 26° apart. In between, the strongest absorption falls back to 1.4 per μm, at 6.08 eV.", "Up to 11 eV, the mean ε₂, smoothed by 0.1 eV, has a peak of 0.30 at 6.7 eV.", "The remaining notes are on the crystal's structure and ground state.", "The crystal's structure is within 0.1 Å of space group Cm.", "The crystal's relaxation began in space group R3m with 14 atoms in the primitive cell, and didn't keep that symmetry.", "Its opposed Fe moments are equal, as in an antiferromagnet, and it counts as ferrimagnetic only because no symmetry relates their sites."]}, "run_times": {"this_property": ["HSE06 single point with band energies (14 atoms, 36 k-points, bands at 6 k-points, spin-polarised): 78 s on 32 vCPUs (Intel Xeon).", "r²SCAN+U single point with independent-particle optics, 2 runs (14 atoms, 168 k-points, spin-polarised): 2.9 min (1 k-point for the optics, 44 empty bands) and 30 min (66 empty bands, k·p interpolation between the k-points) on 16 vCPUs (Intel Xeon).", "Together these used 9.4 vCPU-hours."]}}